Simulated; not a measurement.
{"series": "Core levels after adsorption of ammonia and the primary amines, RNH2, on bare CoSi₂(111), ending in a Si–Co–Si trilayer", "what_changes": "the group R", "about": "These values are gathered from the members' own records, and the series may have further members that aren't given here. A pair of members is compared in the methods that have both. The methods disagree on it if two put it in opposite orders, each by more than any stated margin, and it's otherwise too close to tell if one is within that margin. Signs are counted likewise. A percentage is null where the mean size is within the margin. Agreement between methods doesn't show that they're right.", "quantities": [{"quantity": "N 1s binding energy from the Fermi level, in eV", "methods_and_checks": ["Plane-wave PAW DFT in VASP 6.6.1, as the difference of total energies with and without a core hole, corrected on a surface for the hole's periodic images. Each functional takes the same structure, which r²SCAN+rVV10 in our DFT code relaxed, mostly from a learned potential's proposal. Each element's binding energies are tied to one measured line, so the functionals' agreement on their size shows little, and it's their changes between members that test them. The runs have a frozen core, and on our test molecules r²SCAN's 2p shifts of Al, Si, P and S were on average 6 to 7% larger than all-electron PySCF's, by up to 0.6 eV, and some metals' were off by as large a share or more. A small shift whose initial- and final-state parts nearly cancel can be off by a larger one. A member with unlike atoms of an element gives the sort that its note names. Unless the quantity names an element, that atom can be of another element from one member to the next, as the one that binds comes first. Outside metals each face has its own zero, its vacuum level, so a change of binding energy between faces includes that of their potentials, and spectra wouldn't show it as it stands. Members can differ in their site and coverage, and their own records have the known errors."], "members": [{"member": "NH3", "note": "1s of N in NH3, bonded to 3 H, and to Si of the surface; its sort is unchecked against measurements", "r²SCAN": 401.28, "RPBE": 401.21, "PBEsol": 401.17}, {"member": "MeNH2", "note": "1s of N in MeNH2, bonded to 2 H and C, and to Si of the surface; its sort is unchecked against measurements", "r²SCAN": 400.94, "RPBE": 400.93, "PBEsol": 400.91}, {"member": "tBuNH2", "note": "1s of N in tBuNH2, bonded to 2 H and C, and to Si of the surface; its sort is unchecked against measurements", "r²SCAN": 400.24, "RPBE": 400.26, "PBEsol": 400.24}, {"member": "aniline", "note": "1s of N in aniline, bonded to 2 H and C, and to Si of the surface; its sort is unchecked against measurements", "r²SCAN": 400.97, "RPBE": 400.96, "PBEsol": 400.96}], "agreement": {"margin": 0.1, "all methods": {"on_each_member's_sign": {"agree": 4, "disagree": 0}, "on_each_pair's_order": {"agree": 5, "disagree": 0, "too_close_to_tell": 1}}, "RPBE against r²SCAN": {"on_each_member's_sign": {"agree": 4, "disagree": 0}, "on_each_pair's_order": {"agree": 5, "disagree": 0, "too_close_to_tell": 1}, "mean_difference": -0.0175, "mean_absolute_difference_as_percent_of_the_mean_size": 0.0, "mean_absolute_difference_in_changes_between_members_as_percent_of_their_mean_size": 8.6}, "PBEsol against r²SCAN": {"on_each_member's_sign": {"agree": 4, "disagree": 0}, "on_each_pair's_order": {"agree": 5, "disagree": 0, "too_close_to_tell": 1}, "mean_difference": -0.0375, "mean_absolute_difference_as_percent_of_the_mean_size": 0.0, "mean_absolute_difference_in_changes_between_members_as_percent_of_their_mean_size": 11.1}}}, {"quantity": "shift of the named atom's line from the free molecule's, in eV", "methods_and_checks": ["Plane-wave PAW DFT in VASP 6.6.1, as the difference of total energies with and without a core hole, corrected on a surface for the hole's periodic images. Each functional takes the same structure, which r²SCAN+rVV10 in our DFT code relaxed, mostly from a learned potential's proposal. Each element's binding energies are tied to one measured line, so the functionals' agreement on their size shows little, and it's their changes between members that test them. The runs have a frozen core, and on our test molecules r²SCAN's 2p shifts of Al, Si, P and S were on average 6 to 7% larger than all-electron PySCF's, by up to 0.6 eV, and some metals' were off by as large a share or more. A small shift whose initial- and final-state parts nearly cancel can be off by a larger one. A member with unlike atoms of an element gives the sort that its note names. Unless the quantity names an element, that atom can be of another element from one member to the next, as the one that binds comes first. Outside metals each face has its own zero, its vacuum level, so a change of binding energy between faces includes that of their potentials, and spectra wouldn't show it as it stands. Members can differ in their site and coverage, and their own records have the known errors."], "members": [{"member": "NH3", "note": "1s of N in NH3, bonded to 3 H, and to Si of the surface; counted from free NH3's N bonded to 3 H; its sort is unchecked against measurements", "r²SCAN": 1.05, "RPBE": 0.75, "PBEsol": 0.85}, {"member": "MeNH2", "note": "1s of N in MeNH2, bonded to 2 H and C, and to Si of the surface; counted from free MeNH2's N bonded to 2 H and C; its sort is unchecked against measurements", "r²SCAN": 1.13, "RPBE": 0.91, "PBEsol": 0.97}, {"member": "tBuNH2", "note": "1s of N in tBuNH2, bonded to 2 H and C, and to Si of the surface; counted from free tBuNH2's N bonded to 2 H and C; its sort is unchecked against measurements", "r²SCAN": 1.0, "RPBE": 0.83, "PBEsol": 0.86}, {"member": "aniline", "note": "1s of N in aniline, bonded to 2 H and C, and to Si of the surface; counted from free aniline's N bonded to 2 H and C; its sort is unchecked against measurements", "r²SCAN": 0.98, "RPBE": 0.81, "PBEsol": 0.85}], "agreement": {"margin": 0.1, "all methods": {"on_each_member's_sign": {"agree": 4, "disagree": 0}, "on_each_pair's_order": {"agree": 0, "disagree": 0, "too_close_to_tell": 6}}, "RPBE against r²SCAN": {"on_each_member's_sign": {"agree": 4, "disagree": 0}, "on_each_pair's_order": {"agree": 0, "disagree": 0, "too_close_to_tell": 6}, "mean_difference": -0.215, "mean_absolute_difference_as_percent_of_the_mean_size": 20.7, "mean_absolute_difference_in_changes_between_members_as_percent_of_their_mean_size": null}, "PBEsol against r²SCAN": {"on_each_member's_sign": {"agree": 4, "disagree": 0}, "on_each_pair's_order": {"agree": 2, "disagree": 0, "too_close_to_tell": 4}, "mean_difference": -0.158, "mean_absolute_difference_as_percent_of_the_mean_size": 15.1, "mean_absolute_difference_in_changes_between_members_as_percent_of_their_mean_size": null}}}, {"quantity": "shift from the substrate's own line, of a surface atom that the species has changed, in eV", "methods_and_checks": ["Plane-wave PAW DFT in VASP 6.6.1, as the difference of total energies with and without a core hole, corrected on a surface for the hole's periodic images. Each functional takes the same structure, which r²SCAN+rVV10 in our DFT code relaxed, mostly from a learned potential's proposal. Each element's binding energies are tied to one measured line, so the functionals' agreement on their size shows little, and it's their changes between members that test them. The runs have a frozen core, and on our test molecules r²SCAN's 2p shifts of Al, Si, P and S were on average 6 to 7% larger than all-electron PySCF's, by up to 0.6 eV, and some metals' were off by as large a share or more. A small shift whose initial- and final-state parts nearly cancel can be off by a larger one. A member with unlike atoms of an element gives the sort that its note names. Unless the quantity names an element, that atom can be of another element from one member to the next, as the one that binds comes first. Outside metals each face has its own zero, its vacuum level, so a change of binding energy between faces includes that of their potentials, and spectra wouldn't show it as it stands. Members can differ in their site and coverage, and their own records have the known errors."], "members": [{"member": "NH3", "note": "2p3/2 of surface Si bonded to 3 Co and 3 Si, and to N of the species; its sort is unchecked against measurements", "r²SCAN": 0.19, "RPBE": 0.15, "PBEsol": 0.16}, {"member": "MeNH2", "note": "2p3/2 of surface Si bonded to 3 Co and 3 Si, and to N of the species; its sort is unchecked against measurements", "r²SCAN": 0.11, "RPBE": 0.09, "PBEsol": 0.08}, {"member": "tBuNH2", "note": "2p3/2 of surface Si bonded to 3 Co and 3 Si, and to N of the species; its sort is unchecked against measurements", "r²SCAN": 0.11, "RPBE": 0.08, "PBEsol": 0.09}, {"member": "aniline", "note": "2p3/2 of surface Si bonded to 3 Co and 3 Si, and to N of the species; its sort is unchecked against measurements", "r²SCAN": 0.1, "RPBE": 0.07, "PBEsol": 0.08}], "agreement": {"margin": 0.1, "all methods": {"on_each_member's_sign": {"agree": 1, "disagree": 0, "too_close_to_tell": 3}, "on_each_pair's_order": {"agree": 0, "disagree": 0, "too_close_to_tell": 6}}, "RPBE against r²SCAN": {"on_each_member's_sign": {"agree": 1, "disagree": 0, "too_close_to_tell": 3}, "on_each_pair's_order": {"agree": 0, "disagree": 0, "too_close_to_tell": 6}, "mean_difference": -0.03, "mean_absolute_difference_as_percent_of_the_mean_size": 23.5, "mean_absolute_difference_in_changes_between_members_as_percent_of_their_mean_size": null}, "PBEsol against r²SCAN": {"on_each_member's_sign": {"agree": 1, "disagree": 0, "too_close_to_tell": 3}, "on_each_pair's_order": {"agree": 0, "disagree": 0, "too_close_to_tell": 6}, "mean_difference": -0.025, "mean_absolute_difference_as_percent_of_the_mean_size": 19.6, "mean_absolute_difference_in_changes_between_members_as_percent_of_their_mean_size": null}}}, {"quantity": "C 1s binding energy from the Fermi level, in eV", "methods_and_checks": ["Plane-wave PAW DFT in VASP 6.6.1, as the difference of total energies with and without a core hole, corrected on a surface for the hole's periodic images. Each functional takes the same structure, which r²SCAN+rVV10 in our DFT code relaxed, mostly from a learned potential's proposal. Each element's binding energies are tied to one measured line, so the functionals' agreement on their size shows little, and it's their changes between members that test them. The runs have a frozen core, and on our test molecules r²SCAN's 2p shifts of Al, Si, P and S were on average 6 to 7% larger than all-electron PySCF's, by up to 0.6 eV, and some metals' were off by as large a share or more. A small shift whose initial- and final-state parts nearly cancel can be off by a larger one. A member with unlike atoms of an element gives the sort that its note names. Unless the quantity names an element, that atom can be of another element from one member to the next, as the one that binds comes first. Outside metals each face has its own zero, its vacuum level, so a change of binding energy between faces includes that of their potentials, and spectra wouldn't show it as it stands. Members can differ in their site and coverage, and their own records have the known errors."], "members": [{"member": "MeNH2", "note": "1s of C in MeNH2, bonded to 3 H and N; its sort is unchecked against measurements", "r²SCAN": 286.24, "RPBE": 286.23, "PBEsol": 286.16}, {"member": "tBuNH2", "note": "1s of C in tBuNH2, bonded to 3 C and N; its sort is unchecked against measurements", "r²SCAN": 286.59, "RPBE": 286.62, "PBEsol": 286.66}, {"member": "aniline", "note": "1s of C in aniline, bonded to 2 C and N; its sort is unchecked against measurements", "r²SCAN": 285.78, "RPBE": 285.69, "PBEsol": 285.8}], "agreement": {"margin": 0.1, "all methods": {"on_each_member's_sign": {"agree": 3, "disagree": 0}, "on_each_pair's_order": {"agree": 3, "disagree": 0}}, "RPBE against r²SCAN": {"on_each_member's_sign": {"agree": 3, "disagree": 0}, "on_each_pair's_order": {"agree": 3, "disagree": 0}, "mean_difference": -0.0233, "mean_absolute_difference_as_percent_of_the_mean_size": 0.0, "mean_absolute_difference_in_changes_between_members_as_percent_of_their_mean_size": 14.8}, "PBEsol against r²SCAN": {"on_each_member's_sign": {"agree": 3, "disagree": 0}, "on_each_pair's_order": {"agree": 3, "disagree": 0}, "mean_difference": 0.00333, "mean_absolute_difference_as_percent_of_the_mean_size": 0.0, "mean_absolute_difference_in_changes_between_members_as_percent_of_their_mean_size": 18.5}}}]}